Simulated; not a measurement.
{"material": "amorphous SiO₂/largely crystalline HfO₂ with an oxide layer of 50% Dy and 50% Ga", "family": "dipole layers between amorphous silica and largely crystalline hafnia", "design": {"dopant": "Ga", "codopant": "Dy", "share": 50}, "added_cations_1e14_per_cm2": {"Dy": 3.63, "Ga": 3.63}, "method": "Learned potentials made this structure. NEP89 quenched the two films, and PET-MAD relaxed them, and then, with every mass set to 25 u, melted the middle of the stack at 5000 K, held it at 3200 K for 4.5 ps, cooled it to 1400 K in 9 ps and then to 100 K, and relaxed it. r²SCAN in our DFT code at 500 eV (PAW, Γ point, dipole correction) then relaxed it for up to 12 steps, towards 0.12 eV/Å. Atoms tagged 0 stayed where the potentials put them, and those tagged 2 moved as one body. The undoped stacks' and crystalline oxides' values were calculated beforehand in our DFT code, with the same PAW files. A threshold shift is the vacuum step of a blank, which is the same stack with a layer of HfO₂, less this stack's. The learned potential is poor for open 4f shells, so it melted Y in place of Dy, and only the DFT relaxation tells the two apart. There Dy is trivalent, with its 4f electrons held in the core, so their levels are left out of the gap.", "check_against_measurements": "This method missed its check: for six elements, differences between mean shifts were 0.32 V off, where 0.25 was allowed and predicting no change gives 0.44. That supports a large change's direction, and not its size. The other quantities are unchecked. Measured with Dy alone, in other stacks: about −0.25 V from a 1 nm cap, of which an unknown share reached the interface (Van Elshocht et al., Journal of Vacuum Science and Technology B 27, 209, 2009). No measured shift was compared for Ga.", "limits": "There is no silicon channel, gate metal or fixed charge, and the layer was put at the interface by hand. The potentials have no explicit long-range electrostatics. PET-MAD's energies favour large dipoles more than r²SCAN's do, so it probably exaggerates differences between layers. The slab's free faces can set its gap. The melt's height is fixed by an assumed volume for each oxide, which the added thickness mostly repeats.", "note": "This is one small glass. Its step scatters from glass to glass by 0.6 to 1.2 V, depending on the layer, so only the mean of many is a prediction. A state's shares are as our DFT code divides it among the atoms, and another division would give other shares.", "caution": "Some of these results are doubtful; see the notes after them.", "zero_of_the_shifts": "The blank only adds HfO₂ to HfO₂, which should shift nothing, yet its vacuum step lies 0.26 ± 0.05 V from that of the stack with no layer, for an unknown cause. So the zero of these shifts is unsure by about that much, and those from the blank were mostly more negative than the measured ones. This layer's mean shift is negative from the blank and positive from the stack with no layer, so the calculation doesn't show which way it moves a threshold.", "threshold_shift_of_all_cells_V": {"mean": -0.204, "standard_error": 0.069, "cells": 127, "mean_from_the_stack_with_no_layer": 0.061}, "r2SCAN": {"vacuum_step_hafnia_less_silica_eV": -1.702, "slab_gap_eV": 3.736, "highest_filled_state_shares": {"O": 0.95, "Si": 0.0, "Hf": 0.01, "Ga": 0.02, "Dy": 0.02}, "lowest_empty_state_shares": {"O": 0.52, "Si": 0.03, "Hf": 0.16, "Ga": 0.26, "Dy": 0.03}, "threshold_shift_V": 0.425, "largest_force_left_eV_per_angstrom": 1.213, "dopants": {"Dy": {"effective_coordination_number": 5.68, "oxygen_bond_angstrom": 2.308, "share_of_its_oxygens_on_Si": 0.43, "share_of_its_oxygens_on_Hf": 0.57}, "Ga": {"effective_coordination_number": 3.78, "oxygen_bond_angstrom": 1.85, "share_of_its_oxygens_on_Si": 0.43, "share_of_its_oxygens_on_Hf": 0.43}}, "Si_O_Si_bridges": 43, "oxygens_on_one_Si": 11, "O_O_bonds": 0}, "structure_from_the_learned_potentials": {"cell_angstrom": [10.5, 10.5, 29.0], "elements": "O O O O O O Si O Si Si Si O O O O O Si Si Si O O O O O O Si Si Si O O O Si O O O O Si O O O O Si O O O O Si Si O O Si Si O O Si O O O O O Si Si Si Si O O O Si O O O Si O O Hf O O Hf Hf Hf O O O Hf O O O O Hf O O O Hf O O Hf O O O O Hf O Hf O O Hf O O O O O O Hf Hf Hf O Hf Hf O O O Hf Hf O Hf O O O Hf O Hf O O O O O O O O Hf Hf O O Hf O O O Ga Dy O O O Ga O Ga Dy O O Ga Dy O Dy O O", "tags": "01000110010010111010110110011101111010000110111101110000110000011010101022221112112112212212212122211122122221112211111112221112121121212122221111111111111111111111", "positions_angstrom": [[2.609, 7.785, 8.322], [7.6, 5.873, 12.572], [5.663, 5.964, 8.538], [4.306, 8.141, 6.373], [8.296, 1.01, 6.21], [6.94, 8.315, 11.983], [7.316, 4.428, 13.292], [8.242, 5.737, 7.534], [5.286, 4.387, 8.472], [0.561, 7.784, 11.938], [10.488, 8.053, 6.487], [6.395, 3.799, 7.463], [1.11, 4.15, 12.796], [2.153, 3.563, 5.753], [5.19, 3.815, 9.995], [1.578, 10.011, 8.766], [1.96, 2.042, 16.195], [8.825, 5.439, 6.047], [1.316, 8.432, 8.96], [3.838, 4.085, 7.81], [4.361, 0.988, 10.002], [0.315, 1.83, 16.365], [0.274, 1.742, 6.043], [6.083, 3.855, 12.425], [4.887, 10.204, 12.235], [6.728, 1.001, 6.54], [0.624, 3.317, 6.288], [3.899, 0.83, 11.553], [7.706, 6.818, 9.912], [10.47, 0.145, 10.733], [6.477, 1.127, 8.168], [5.629, 0.312, 9.272], [1.552, 6.534, 12.368], [6.712, 10.374, 10.406], [3.592, 4.884, 11.914], [6.797, 8.0, 7.557], [0.711, 3.494, 9.472], [1.538, 8.068, 5.969], [9.853, 0.628, 8.238], [2.889, 5.972, 6.298], [6.051, 10.086, 6.116], [0.8, 0.193, 12.139], [1.396, 2.006, 9.492], [4.785, 4.361, 5.393], [4.069, 2.351, 12.073], [1.635, 4.671, 10.18], [1.964, 5.043, 11.738], [0.56, 0.631, 9.31], [9.567, 6.902, 5.749], [9.938, 3.366, 10.489], [6.477, 9.881, 11.943], [7.916, 7.089, 11.518], [9.976, 4.324, 5.718], [4.895, 9.647, 8.438], [7.15, 6.618, 8.351], [6.222, 2.207, 5.556], [0.16, 1.398, 12.98], [1.145, 8.065, 10.481], [7.487, 4.775, 5.284], [0.604, 3.731, 7.842], [3.409, 4.463, 6.276], [5.507, 8.925, 7.119], [6.265, 3.812, 5.842], [4.728, 3.738, 11.561], [2.386, 0.371, 11.814], [0.049, 7.833, 8.139], [8.716, 3.564, 13.409], [2.859, 7.511, 6.738], [9.489, 7.4, 11.855], [9.984, 9.557, 6.138], [7.422, 1.422, 16.043], [9.77, 0.587, 6.631], [8.862, 3.62, 21.702], [1.869, 8.871, 21.709], [7.113, 10.285, 22.187], [3.613, 1.225, 23.716], [1.878, 7.277, 17.805], [3.697, 0.758, 18.298], [1.927, 3.307, 19.577], [5.364, 2.372, 23.29], [8.714, 4.545, 18.06], [1.887, 4.785, 18.178], [3.618, 8.916, 23.667], [10.401, 0.462, 17.984], [3.546, 7.483, 19.778], [1.866, 6.149, 21.899], [7.115, 6.476, 23.711], [8.822, 1.926, 17.997], [7.114, 5.035, 22.186], [1.865, 3.621, 21.704], [7.127, 2.22, 19.807], [5.368, 3.618, 21.703], [3.614, 10.284, 22.19], [5.44, 9.866, 17.915], [8.864, 8.869, 21.705], [7.159, 6.045, 18.395], [0.116, 6.475, 23.713], [5.363, 0.898, 21.901], [7.115, 1.226, 23.712], [7.32, 0.216, 13.043], [0.126, 5.829, 18.245], [0.254, 2.164, 19.522], [8.864, 2.372, 23.287], [3.616, 3.667, 23.661], [7.17, 7.493, 19.817], [1.867, 7.62, 23.291], [1.865, 0.899, 21.901], [0.114, 1.227, 23.714], [3.616, 6.474, 23.712], [1.913, 10.029, 18.166], [10.389, 5.098, 16.256], [3.75, 4.767, 19.931], [0.115, 10.286, 22.19], [3.615, 5.035, 22.185], [8.918, 8.562, 19.627], [8.948, 7.158, 17.908], [5.389, 3.358, 19.555], [3.566, 6.045, 18.251], [7.058, 4.773, 20.053], [10.447, 9.6, 16.457], [4.128, 8.433, 15.726], [5.365, 7.621, 23.287], [1.865, 2.372, 23.289], [0.114, 8.917, 23.665], [5.358, 8.656, 19.623], [3.719, 10.018, 20.001], [5.591, 4.656, 17.878], [8.864, 0.896, 21.899], [1.832, 8.579, 19.588], [5.363, 8.869, 21.702], [7.061, 0.802, 18.293], [6.99, 10.051, 20.052], [5.365, 6.147, 21.897], [0.046, 4.701, 19.995], [7.112, 8.918, 23.662], [2.247, 3.278, 15.271], [7.115, 3.669, 23.663], [0.151, 7.398, 19.725], [0.112, 3.668, 23.66], [0.114, 5.036, 22.186], [8.865, 7.621, 23.29], [8.866, 6.148, 21.899], [0.05, 9.953, 19.967], [8.941, 3.236, 19.623], [7.262, 9.018, 15.518], [6.841, 4.353, 14.873], [5.352, 7.235, 18.109], [5.756, 8.225, 16.359], [9.304, 7.906, 15.826], [2.364, 2.277, 17.804], [2.839, 0.673, 16.044], [0.79, 7.389, 15.082], [10.158, 3.047, 12.316], [3.809, 5.599, 16.138], [5.578, 5.168, 15.975], [1.712, 5.335, 15.021], [8.634, 9.898, 18.152], [5.351, 1.932, 18.019], [7.234, 0.182, 14.817], [9.004, 3.214, 16.102], [6.825, 6.56, 16.285], [2.089, 8.951, 16.009], [3.64, 2.175, 19.873], [0.684, 9.177, 12.803]]}, "structure_after_r2SCAN": {"cell_angstrom": [10.5, 10.5, 29.0], "elements": "O O O O O O Si O Si Si Si O O O O O Si Si Si O O O O O O Si Si Si O O O Si O O O O Si O O O O Si O O O O Si Si O O Si Si O O Si O O O O O Si Si Si Si O O O Si O O O Si O O Hf O O Hf Hf Hf O O O Hf O O O O Hf O O O Hf O O Hf O O O O Hf O Hf O O Hf O O O O O O Hf Hf Hf O Hf Hf O O O Hf Hf O Hf O O O Hf O Hf O O O O O O O O Hf Hf O O Hf O O O Ga Dy O O O Ga O Ga Dy O O Ga Dy O Dy O O", "tags": "01000110010010111010110110011101111010000110111101110000110000011010101022221112112112212212212122211122122221112211111112221112121121212122221111111111111111111111", "positions_angstrom": [[2.609, 7.785, 8.322], [7.784, 5.906, 12.551], [5.663, 5.964, 8.538], [4.306, 8.141, 6.373], [8.296, 1.01, 6.21], [6.979, 8.258, 11.95], [7.396, 4.422, 13.078], [8.242, 5.737, 7.534], [5.286, 4.387, 8.472], [0.652, 7.814, 12.161], [10.488, 8.053, 6.487], [6.395, 3.799, 7.463], [1.026, 4.347, 12.538], [2.153, 3.563, 5.753], [5.174, 3.706, 9.916], [1.578, 9.977, 8.767], [1.611, 2.002, 15.561], [8.825, 5.439, 6.047], [1.306, 8.396, 9.025], [3.838, 4.085, 7.81], [4.511, 1.017, 10.052], [-0.014, 1.728, 15.763], [0.274, 1.742, 6.043], [6.207, 3.958, 12.144], [5.107, 10.245, 12.266], [6.728, 1.001, 6.54], [0.624, 3.317, 6.288], [4.078, 0.839, 11.596], [7.767, 6.798, 9.887], [10.545, 0.234, 10.739], [6.477, 1.127, 8.168], [5.676, 0.279, 9.244], [1.856, 6.607, 12.22], [6.804, 10.211, 10.25], [3.65, 4.825, 11.819], [6.797, 8.0, 7.557], [0.787, 3.488, 9.418], [1.538, 8.068, 5.969], [9.853, 0.628, 8.238], [2.889, 5.972, 6.298], [6.051, 10.086, 6.116], [0.977, 0.297, 12.066], [1.467, 1.998, 9.433], [4.785, 4.361, 5.393], [4.246, 2.34, 12.166], [1.737, 4.691, 10.027], [2.063, 5.123, 11.556], [0.595, 0.634, 9.275], [9.567, 6.902, 5.749], [9.985, 3.376, 10.377], [6.648, 9.838, 11.803], [8.034, 7.12, 11.463], [9.976, 4.324, 5.718], [4.895, 9.647, 8.438], [7.15, 6.618, 8.351], [6.222, 2.207, 5.556], [0.407, 1.531, 12.909], [1.069, 8.125, 10.566], [7.487, 4.775, 5.284], [0.604, 3.731, 7.842], [3.409, 4.463, 6.276], [5.507, 8.925, 7.119], [6.265, 3.812, 5.842], [4.779, 3.702, 11.476], [2.558, 0.4, 11.735], [0.049, 7.833, 8.139], [8.74, 3.497, 13.204], [2.859, 7.511, 6.738], [9.543, 7.548, 11.879], [9.984, 9.557, 6.138], [7.108, 1.437, 15.582], [9.77, 0.587, 6.631], [8.522, 3.582, 21.043], [1.529, 8.834, 21.05], [6.773, 10.247, 21.528], [3.273, 1.188, 23.057], [1.489, 7.207, 17.072], [3.36, 0.706, 17.636], [1.614, 3.266, 18.916], [5.024, 2.334, 22.631], [8.424, 4.497, 17.474], [1.538, 4.736, 17.481], [3.278, 8.879, 23.008], [10.054, 0.355, 17.321], [3.165, 7.452, 19.098], [1.526, 6.112, 21.24], [6.775, 6.438, 23.053], [8.552, 1.844, 17.45], [6.774, 4.997, 21.527], [1.525, 3.584, 21.046], [6.803, 2.205, 19.169], [5.027, 3.58, 21.044], [3.274, 10.246, 21.532], [5.12, 9.779, 17.238], [8.524, 8.831, 21.047], [6.843, 6.003, 17.799], [-0.224, 6.438, 23.055], [5.023, 0.86, 21.243], [6.775, 1.189, 23.053], [7.651, 0.213, 12.724], [-0.205, 5.824, 17.643], [-0.034, 2.127, 18.912], [8.523, 2.335, 22.628], [3.276, 3.629, 23.002], [6.829, 7.462, 19.201], [1.527, 7.583, 22.633], [1.525, 0.861, 21.242], [-0.226, 1.189, 23.055], [3.276, 6.436, 23.053], [1.565, 9.967, 17.436], [10.005, 5.282, 15.639], [3.413, 4.734, 19.256], [-0.226, 10.248, 21.531], [3.275, 4.997, 21.527], [8.569, 8.523, 18.977], [8.596, 7.115, 17.305], [5.058, 3.303, 18.917], [3.209, 6.017, 17.598], [6.716, 4.753, 19.428], [10.024, 9.429, 15.811], [3.677, 8.324, 15.197], [5.025, 7.584, 22.629], [1.525, 2.334, 22.631], [-0.226, 8.88, 23.006], [5.02, 8.609, 18.977], [3.36, 9.973, 19.324], [5.342, 4.562, 17.26], [8.524, 0.858, 21.24], [1.486, 8.559, 18.906], [5.023, 8.832, 21.044], [6.742, 0.789, 17.675], [6.629, 10.013, 19.409], [5.025, 6.109, 21.238], [-0.258, 4.665, 19.37], [6.772, 8.88, 23.003], [1.862, 3.308, 14.749], [6.775, 3.631, 23.005], [-0.174, 7.375, 19.092], [-0.228, 3.631, 23.002], [-0.226, 4.999, 21.528], [8.525, 7.584, 22.632], [8.525, 6.11, 21.241], [-0.282, 9.912, 19.294], [8.66, 3.175, 19.014], [6.902, 8.961, 14.983], [6.819, 4.256, 14.606], [5.017, 7.143, 17.522], [5.346, 8.223, 15.78], [8.876, 7.692, 15.139], [2.035, 2.205, 17.166], [2.512, 0.664, 15.333], [0.364, 7.387, 14.086], [10.238, 3.055, 12.162], [3.577, 5.52, 15.546], [5.346, 5.097, 15.434], [1.489, 5.388, 14.609], [8.267, 9.845, 17.515], [5.006, 1.86, 17.403], [7.126, 0.145, 14.437], [8.74, 3.206, 15.604], [6.488, 6.573, 15.669], [1.672, 9.031, 15.166], [3.307, 2.129, 19.234], [0.928, 9.344, 12.824]]}, "notes_on_the_results": {"known_limit": "Where our DFT code holds a lanthanide's 4f shell in the core, it uses pslibrary's PAW files with an added f projector. That projector was set by agreement with VASP, so a repeat in VASP isn't wholly independent. "}, "run_times": ["melt and quench of 2 cells with the learned potential PET-MAD, 64 runs (164 atoms): 2,379 to 7,115 s each on 4 vCPUs (AMD EPYC, Intel Xeon).", "r²SCAN relaxation in our DFT code, 128 runs (164 atoms): 133 to 1,207 s each on 16 vCPUs (AMD EPYC, Intel Xeon).", "HSE06 single point in our DFT code, 4 runs (164 atoms): 446 to 975 s each on 16 vCPUs (AMD EPYC, Intel Xeon)."]}